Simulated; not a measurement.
{"conductor": "MoP (WC type)", "space_group": "P-6m2 (187)", "shape": "a free-standing (11-20) film", "atoms_in_the_bare_cut's_repeat": "Mo4P4", "cover_on_the_upper_face": "F", "nominal_thickness_nm_at_r²SCAN's_lattice": 0.65, "series": ["The (11-20) films of MoP (WC type), with F on the upper face", "Covers on the 0.65 nm (11-20) film of MoP (WC type)"], "about": "The ballistic conductance counts the channels that are open along the current, with the atoms at rest. It's the most that this perfect periodic structure could pass, with ideal contacts, and isn't a resistivity: a real line conducts far less once it's longer than a mean free path, and roughness can scatter its surface's states most.", "method": "Plane-wave PAW DFT in VASP, in r²SCAN, PBEsol, RPBE and PBEsol+SOC, at 450 eV, with the datasets F, P and Mo_pv, about 13 Å of vacuum and no dipole correction. The structure is r²SCAN's, and in PBEsol and RPBE it's scaled evenly to that method's own bulk volume, without being relaxed again. PBEsol+SOC adds spin–orbit coupling to PBEsol's converged potential, without further self-consistency. The self-consistent run, which gives the work function, has a Gaussian smearing of 0.06 eV, and k-points that span 60 Å or more. In its fixed potential we took the bands and their slopes at 1047 k-points in r²SCAN, on a mesh that is 3 times as fine near the Fermi level. Our own script then continued each level linearly across its cell of that mesh, found the chemical potential at 300 K, and averaged the number of open channels over the electrons' energies. The bulk's values are calculated likewise, along the same direction. The nominal thickness is that of a layer that holds the conductor's atoms at the bulk's mean volume for an atom. The adsorption energy is over the bare film and half of a molecule of F2, at 0 K and with no zero-point energy, so a negative one binds. 1 fΩ m² is 10⁻¹⁵ Ω m², and one quantum is 77.5 µS.", "structure_found_by": "It's a flat cut through the crystal. It keeps r²SCAN's bulk lattice along its plane, in the shortest repeat. PBEsol relaxed all its atoms, both as cut and from a shaken start with no symmetry. The shaken one ended no lower, to within 5 meV, so r²SCAN then relaxed the other. Longer repeats and other packings weren't searched, so it needn't be the lowest form, and a real film might reconstruct or break up. One F atom in each repeat was then set on the upper face at 6 places in turn, and the whole film was shaken and relaxed in PBEsol. Those ended up to 0.70 eV apart, and r²SCAN relaxed the lowest, in any symmetry that it nearly had and that cost it no energy. It did the same for the next that was over 0.02 eV higher, and this is the lower of the two. Other coverages, other orders and starts beneath the face weren't tried. The cover has one atom in each repeat of the bare film, or 5.6 per nm². It's perfectly ordered, so it changes the bands but scatters nothing. Its atoms lie 3.2 Å apart, in rows that are 5.6 Å apart and run at 0° to [0001] and 90° to [1-100]. r²SCAN's relaxation has 0.1 eV of smearing, and k-points that span 40 Å or more. With those it also tried a start with parallel moments and one with mixed signs, and larger moments where a start didn't settle. No moment of 0.1 μB stayed that lowers the cell by 3 meV, so the final runs start with no spin.", "tests": "Our sums gave free electrons' exact conductance within 1% in one, two and three dimensions, but they can miscount at a node or a small gap, usually upwards, unless the mesh there is very fine. Several metals' bulk conductances are within about 1% of those that a second code, our DFT code, gave by another method, and CoSi's and CuAl2's within 3%. A finer mesh moved most tested bulks' by at most about 1%. In seven films, of Cu, Ru, Mo, NiAl, MoP, CoSi and NbAs, a cutoff of 600 eV, 5 Å more vacuum, denser k-points or a finer mesh for the bands moved r²SCAN's conductance by at most 1.1%, its excess energy by 0.4% and its work function by 0.03 eV (0.7%). ", "lab_check": "The conductance hasn't been checked against measurements. The work functions missed our check, on 24 clean faces of ten elements, in films of 1.5 nm or more, against Derry, Kern and Worth's recommended values (as arXiv:1902.07811 quotes them). On average r²SCAN's were 0.28 eV (5.9%) off, PBEsol's 0.20 eV (4.2%) and RPBE's 0.41 eV (8.7%), mostly too low, where our mark was 5%. Their changes between faces were 38 to 43% off, against a mark of 35%, though about 89% had the right sign.", "doubts": ["Some of these results are doubtful; see the notes after them."], "results": {"r²SCAN": {"ballistic_conductance_along": {"[0001]": {"in_quanta_of_2e2_over_h_per_nm_of_width": 5.77, "per_area_of_the_cross_section_per_fOhm_m2": 0.69, "the_bulk's_per_fOhm_m2": 0.734, "over_the_bulk's": 0.94, "over_the_bare_film's": 1.24, "quanta_with_the_chemical_potential_shifted_by_eV": {"-0.2": 7.12, "-0.1": 7.73, "+0.1": 4.1, "+0.2": 4.16}, "conductivity_over_the_bulk's_if_all_states_had_one_lifetime": 0.612}, "[1-100]": {"in_quanta_of_2e2_over_h_per_nm_of_width": 1.16, "per_area_of_the_cross_section_per_fOhm_m2": 0.139, "the_bulk's_per_fOhm_m2": 0.593, "over_the_bulk's": 0.235, "over_the_bare_film's": 0.454, "quanta_with_the_chemical_potential_shifted_by_eV": {"-0.2": 2.36, "-0.1": 2.02, "+0.1": 0.811, "+0.2": 1.3}, "conductivity_over_the_bulk's_if_all_states_had_one_lifetime": 0.0554}}, "density_of_states_at_the_chemical_potential_per_eV_and_atom_of_the_conductor": 0.578, "the_bulk's_density_of_states": 0.369, "mean_of_the_two_faces'_work_functions_eV": 5.43, "adsorption_energy_eV_per_atom": -4.19}, "PBEsol": {"lengths_scaled_by": 0.993, "ballistic_conductance_along": {"[0001]": {"in_quanta_of_2e2_over_h_per_nm_of_width": 6.19, "per_area_of_the_cross_section_per_fOhm_m2": 0.746, "the_bulk's_per_fOhm_m2": 0.758, "over_the_bulk's": 0.984, "over_the_bare_film's": 1.12, "quanta_with_the_chemical_potential_shifted_by_eV": {"-0.2": 7.48, "-0.1": 7.89, "+0.1": 4.1, "+0.2": 4.95}, "conductivity_over_the_bulk's_if_all_states_had_one_lifetime": 0.587}, "[1-100]": {"in_quanta_of_2e2_over_h_per_nm_of_width": 1.41, "per_area_of_the_cross_section_per_fOhm_m2": 0.17, "the_bulk's_per_fOhm_m2": 0.62, "over_the_bulk's": 0.274, "over_the_bare_film's": 0.436, "quanta_with_the_chemical_potential_shifted_by_eV": {"-0.2": 2.4, "-0.1": 2.09, "+0.1": 0.977, "+0.2": 2.27}, "conductivity_over_the_bulk's_if_all_states_had_one_lifetime": 0.064}}, "density_of_states_at_the_chemical_potential_per_eV_and_atom_of_the_conductor": 0.698, "the_bulk's_density_of_states": 0.384, "mean_of_the_two_faces'_work_functions_eV": 5.32, "adsorption_energy_eV_per_atom": -4.01}, "RPBE": {"lengths_scaled_by": 1.0061, "ballistic_conductance_along": {"[0001]": {"in_quanta_of_2e2_over_h_per_nm_of_width": 5.91, "per_area_of_the_cross_section_per_fOhm_m2": 0.703, "the_bulk's_per_fOhm_m2": 0.737, "over_the_bulk's": 0.954, "over_the_bare_film's": 1.09, "quanta_with_the_chemical_potential_shifted_by_eV": {"-0.2": 7.03, "-0.1": 7.71, "+0.1": 4.06, "+0.2": 4.94}, "conductivity_over_the_bulk's_if_all_states_had_one_lifetime": 0.6}, "[1-100]": {"in_quanta_of_2e2_over_h_per_nm_of_width": 1.34, "per_area_of_the_cross_section_per_fOhm_m2": 0.16, "the_bulk's_per_fOhm_m2": 0.597, "over_the_bulk's": 0.268, "over_the_bare_film's": 0.442, "quanta_with_the_chemical_potential_shifted_by_eV": {"-0.2": 2.38, "-0.1": 2.12, "+0.1": 0.929, "+0.2": 2.15}, "conductivity_over_the_bulk's_if_all_states_had_one_lifetime": 0.0621}}, "density_of_states_at_the_chemical_potential_per_eV_and_atom_of_the_conductor": 0.67, "the_bulk's_density_of_states": 0.408, "mean_of_the_two_faces'_work_functions_eV": 5.2, "adsorption_energy_eV_per_atom": -3.8}, "PBEsol+SOC": {"lengths_scaled_by": 0.993, "ballistic_conductance_along": {"[0001]": {"in_quanta_of_2e2_over_h_per_nm_of_width": 6.1, "per_area_of_the_cross_section_per_fOhm_m2": 0.735, "the_bulk's_per_fOhm_m2": 0.757, "over_the_bulk's": 0.97, "over_the_bare_film's": 1.11, "quanta_with_the_chemical_potential_shifted_by_eV": {"-0.2": 7.4, "-0.1": 7.88, "+0.1": 4.05, "+0.2": 4.88}, "conductivity_over_the_bulk's_if_all_states_had_one_lifetime": 0.579}, "[1-100]": {"in_quanta_of_2e2_over_h_per_nm_of_width": 1.42, "per_area_of_the_cross_section_per_fOhm_m2": 0.171, "the_bulk's_per_fOhm_m2": 0.619, "over_the_bulk's": 0.276, "over_the_bare_film's": 0.449, "quanta_with_the_chemical_potential_shifted_by_eV": {"-0.2": 2.39, "-0.1": 2.05, "+0.1": 0.984, "+0.2": 2.31}, "conductivity_over_the_bulk's_if_all_states_had_one_lifetime": 0.0642}}, "density_of_states_at_the_chemical_potential_per_eV_and_atom_of_the_conductor": 0.688, "the_bulk's_density_of_states": 0.385}}, "agreement_on_the_conductance_per_area": {"[0001]": {"range_across_methods_as_percent_of_their_mean": 8, "it_is": "within 3% of the bulk's in at least one method"}, "[1-100]": {"range_across_methods_as_percent_of_their_mean": 20, "it_is": "below the bulk's in every method"}}, "inside_the_film": {"about": "In r²SCAN. The shares of the conductance along [0001] weigh each state by its projections on the atoms' spheres, which favour d orbitals.", "layers": 4, "spacings_of_the_top_layers_in_the_bulk_and_here_A": [[1.618, 1.596], [1.618, 1.594], [1.618, 1.549]], "the_cover": {"atoms_per_nm2": 5.6, "height_over_the_conductor's_highest_atom_A": 1.54, "bonds_within_1.25_times_its_shortest_A": {"Mo": [1.88]}, "percent_of_the_conductance": 3.4}, "percent_of_the_conductance_by_layer_from_the_top": [["MoP", 35.9], ["MoP", 18.4], ["MoP", 16.2], ["MoP", 26.2]]}, "structure_in_r²SCAN": {"repeat_A": [[3.1801, 0.0, 0.0], [0.0, 5.6048, 0.0]], "currents'_directions": {"[0001]": [1.0, 0.0, 0.0], "[1-100]": [0.0, 1.0, 0.0]}, "atoms_A": [["P", 1.723, 4.62, 7.182], ["Mo", 0.132, 2.822, 7.534], ["P", 1.723, 1.711, 8.893], ["Mo", 0.132, -0.151, 8.923], ["P", 1.723, 4.559, 10.532], ["Mo", 0.132, 2.68, 10.472], ["P", 1.723, 1.732, 12.146], ["Mo", 0.132, -0.089, 12.05], ["F", 0.132, 4.596, 13.686]]}, "notes_on_the_results": {"doubts": ["In r²SCAN and RPBE the conductance changes by over half within 0.1 eV of the chemical potential, so a small error in the levels would move it much."]}, "run_times": ["r²SCAN relaxation of a bulk crystal, in VASP, 2 runs (2 atoms): 23 to 80 s each on 16 vCPUs (AMD EPYC).", "r²SCAN bands of a bulk crystal, in VASP (2 atoms): 307 s on 16 vCPUs (AMD EPYC).", "PBEsol relaxation of a bulk crystal, in VASP, 2 runs (2 atoms): 12 to 25 s each on 16 vCPUs (AMD EPYC).", "PBEsol bands of a bulk crystal, in VASP (2 atoms): 85 s on 16 vCPUs (Intel Xeon).", "RPBE relaxation of a bulk crystal, in VASP, 2 runs (2 atoms): 9 to 28 s each on 16 vCPUs (AMD EPYC).", "RPBE bands of a bulk crystal, in VASP (2 atoms): 112 s on 16 vCPUs (AMD EPYC).", "PBEsol bands with spin–orbit coupling of a bulk crystal, in VASP (2 atoms): 344 s on 16 vCPUs (AMD EPYC).", "PBEsol relaxation of a film, in VASP, 10 runs (8 to 9 atoms): 39 to 1,038 s each on 16 vCPUs (AMD EPYC, Intel Xeon).", "r²SCAN relaxation of a film, in VASP, 4 runs (8 to 9 atoms): 451 to 728 s each on 16 vCPUs (AMD EPYC, Intel Xeon).", "r²SCAN single point of a film, in VASP, 8 runs (8 to 9 atoms): 269 to 3,183 s each on 16 vCPUs (AMD EPYC, Intel Xeon).", "r²SCAN bands of a film, in VASP, 2 runs (8 to 9 atoms): 3,081 to 11,473 s each on 16 vCPUs (AMD EPYC, Intel Xeon).", "r²SCAN single point of a bulk crystal, in VASP (2 atoms): 235 s on 16 vCPUs (AMD EPYC).", "PBEsol bands of a film, in VASP, 2 runs (8 to 9 atoms): 1,788 to 2,010 s each on 16 vCPUs (AMD EPYC).", "PBEsol single point of a bulk crystal, in VASP (2 atoms): 44 s on 16 vCPUs (Intel Xeon).", "RPBE bands of a film, in VASP, 2 runs (8 to 9 atoms): 1,367 to 1,386 s each on 16 vCPUs (AMD EPYC).", "RPBE single point of a bulk crystal, in VASP (2 atoms): 84 s on 16 vCPUs (Intel Xeon).", "PBEsol bands with spin–orbit coupling of a film, in VASP, 2 runs (8 to 9 atoms): 5,606 to 10,921 s each on 16 vCPUs (AMD EPYC, Intel Xeon).", "PBEsol relaxation of a film, in VASP, which ended unfinished (9 atoms): 1,638 s on 16 vCPUs (AMD EPYC).", "r²SCAN relaxation of a molecule, in VASP, 2 runs (2 atoms): 22 to 31 s each on 16 vCPUs (AMD EPYC).", "r²SCAN single point of a molecule, in VASP (2 atoms): 42 s on 16 vCPUs (AMD EPYC).", "PBEsol single point of a film, in VASP (8 atoms): 112 s on 16 vCPUs (AMD EPYC).", "PBEsol relaxation of a molecule, in VASP, 2 runs (2 atoms): 6 to 47 s each on 16 vCPUs (AMD EPYC).", "PBEsol single point of a molecule, in VASP (2 atoms): 12 s on 16 vCPUs (AMD EPYC).", "RPBE single point of a film, in VASP (8 atoms): 139 s on 16 vCPUs (AMD EPYC).", "RPBE relaxation of a molecule, in VASP, 2 runs (2 atoms): 8 to 17 s each on 16 vCPUs (AMD EPYC).", "RPBE single point of a molecule, in VASP (2 atoms): 12 s on 16 vCPUs (AMD EPYC)."]}